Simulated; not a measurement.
{"formula": "C11H15ClN4O", "space_group": "P-1", "property": "refractive index and optical absorption", "method": {"name": "r²SCAN+rVV10 by independent particles, moved to HSE06's gap, without excitons, local fields, phonons or spin–orbit coupling", "program": "dft", "known_error": "In our tests on three crystals of molecules or rare-gas atoms the refractive index was 6 to 9% too high, partly because their relaxed cells are denser than the measured ones."}, "notes": ["Local fields, which are strong in a molecule or a molecular ion, would lower the index most along its bonds, and can halve the birefringence, though they hardly changed a carbonate's.", "The onsets rest on HSE06's gap, which is too narrow in such crystals, and leave out excitons, which lower a real edge and so take back much of that error, or reverse it. In our two tests, that gap lay 0.3 and 0.4 eV above the measured edge of absorption.", "Coordinates of k are in the reciprocal axes of the conventional cell.", "The remaining notes are on the crystal's structure and ground state.", "In a crystal of molecules, the gap in r²SCAN+rVV10 was typically 35 to 45% narrower than by G₀W₀ in our tests."], "caution": "The crystal's structure or ground state is in some doubt; see the notes after the results.", "structure": {"cell": {"a": 5.782, "b": 10.881, "c": 10.066, "alpha": 106.25, "beta": 101.37, "gamma": 97.21}, "sites": [["C", "2i", -0.0388, 0.4068, 0.1313], ["C", "2i", -0.0473, 0.2954, -0.0022], ["C", "2i", 0.1171, 0.2033, 0.0324], ["C", "2i", 0.1848, 0.7572, 0.5995], ["C", "2i", 0.275, 0.1803, 0.6034], ["C", "2i", 0.2176, 0.481, 0.2036], ["C", "2i", 0.3735, 0.7778, 0.5304], ["C", "2i", 0.3848, 0.689, 0.3955], ["C", "2i", 0.3825, 0.3884, 0.2369], ["C", "2i", 0.3737, 0.2789, 0.1015], ["C", "2i", 0.4356, 0.1157, 0.4139], ["H", "2i", 0.0277, 0.9298, 0.3813], ["H", "2i", 0.1079, 0.6329, 0.7926], ["H", "2i", 0.1541, 0.5261, 0.8937], ["H", "2i", 0.0969, 0.217, 0.7589], ["H", "2i", 0.0523, 0.158, 0.1063], ["H", "2i", 0.0104, 0.3371, 0.9194], ["H", "2i", 0.2326, 0.7563, 0.0513], ["H", "2i", 0.0937, 0.5664, 0.3905], ["H", "2i", 0.1937, 0.8348, 0.6994], ["H", "2i", 0.1115, 0.1234, 0.9366], ["H", "2i", 0.3201, 0.3476, 0.3143], ["H", "2i", 0.2875, 0.5296, 0.134], ["H", "2i", 0.4349, 0.5558, 0.7128], ["H", "2i", 0.5068, 0.7866, 0.8748], ["H", "2i", 0.5602, 0.6796, 0.9749], ["O", "2i", 0.0182, 0.6618, 0.5556], ["N", "2i", 0.1008, 0.1533, 0.6657], ["N", "2i", 0.2151, 0.5821, 0.333], ["N", "2i", 0.2626, 0.0913, 0.4743], ["N", "2i", 0.4409, 0.2882, 0.6692], ["Cl", "2i", 0.4108, 1.0014, 0.248]], "relaxed_in": "r²SCAN+rVV10", "starting_structure": "a measured one from the Crystallography Open Database"}, "values": {"refractive_index_at_long_wavelengths": 1.75, "electronic_permittivity": 3.05, "refractive_index_at_589_nm": 1.8, "refractive_index_at_589_nm_by_polarisation": {"at 41° from b": 1.54, "at 46° from c": 1.81, "at 34° from a": 2.02}, "birefringence_at_long_wavelengths": 0.396, "birefringence_at_589_nm": 0.476, "abbe_number": 18, "onset_of_direct_absorption_at_1_per_μm_eV": 4.05, "onset_above_band_gap_eV": 0.01, "onset_of_direct_absorption_at_10_per_μm_eV": 4.08, "direct_absorption_at_589_nm_per_μm": 0, "efficiency_of_an_ideal_solar_cell_0.5_μm_thick_by_direct_absorption_percent": 0.0}, "ground_state": {"method": "r²SCAN+rVV10", "program": "dft", "energy_above_hull_meV_per_atom": 182, "magnetic_order": "none"}, "notes_on_the_results": {"notes": ["Every transition is moved up by 0.84 eV, which makes the least direct gap 4.05 eV, as in HSE06. That is also its band gap.", "The transition across r²SCAN+rVV10's least direct gap, at the zone-boundary point k = (0.5, 0, −0.5), is weak: its Kane energy 2|p|²/m is 0.91 eV, as a mean over polarisations. The first transition at that point whose mean Kane energy is 1 eV or more lies 0.79 eV higher. But absorption is strong just above that gap, so the transition across the least direct gap doesn't describe the edge.", "Some polarisation reaches 1 per μm at 4.05 eV, and at 4.19 eV all of them do, a spread of 0.14 eV. The first polarisation lies at 35° from a and the last at 34° from b, 86° apart.", "Up to 11 eV, the mean ε₂, smoothed by 0.1 eV, has 5 peaks, of which the lowest in energy and the most prominent are 4.7 at 4.2 eV, 1.8 at 5.2 eV, 1.6 at 5.9 eV and 1.9 at 7.1 eV.", "The remaining notes are on the crystal's structure and ground state.", "The crystal's relaxation moved far from the starting structure.", "Its cell's c ends 7% shorter than in the measured structure from which it began. The calculation leaves out thermal and zero-point expansion."]}, "run_times": {"this_property": ["HSE06 single point with band energies (64 atoms, 12 k-points, bands at 5 k-points): 58 s on 32 vCPUs (Intel Xeon).", "r²SCAN+rVV10 single point with independent-particle optics (64 atoms, 36 k-points, 18-point k-mesh for the optics, 239 bands, k·p interpolation between the k-points): 84 s on 16 vCPUs (Intel Xeon).", "r²SCAN+rVV10 single point with independent-particle optics (64 atoms, 36 k-points, 1 k-point for the optics, 88 empty bands): 50 s on 16 vCPUs (Intel Xeon).", "Together these used 67 vCPU-minutes."]}}